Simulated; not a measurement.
{"formula": "Ta2Pd9Sn", "space_group": "P4/mmm", "property": "Mössbauer parameters", "of": {"nucleus": "119Sn"}, "method": {"name": "r²SCAN", "program": "dft", "known_error": "In our tests its isomer shifts missed 27 measured ones by 0.12 mm/s on average, and its splittings were typically a quarter off, and too large for tin(II)."}, "notes": ["The parameters are for atoms at rest. Velocities are for the γ ray of 23.87 keV. The splitting has the sign of eQVzz, for the excited level's tabulated quadrupole moment Q of −132 mb (Stone, IAEA, INDC(NDS)-0833, 2021).", "The isomer shift is against CaSnO₃ or SnO₂, from the density at the nucleus by a straight line that is fitted to the measured shifts of 27 sites. How well it ranks similar crystals hasn't been tested.", "Spin–orbit coupling is left out, which can move the gradients at and beside Ta and Sn. In our tests it moved some heavy elements' by next to nothing, and Bi's in Bi₂Se₃ by over half."], "values": {"sites": {"Sn": {"isomer_shift_mm_per_s": 1.59, "quadrupole_splitting_mm_per_s": 0.25, "Vzz_1e21_V_per_m2": -3.01, "asymmetry": 0, "Vzz_axis": "along c"}}}, "structure": {"cell": {"a": 3.949, "c": 11.966}, "sites": [["Ta", "2g", 0, 0, 0.3308], ["Pd", "1c", 0.5, 0.5, 0], ["Pd", "2e", 0, 0.5, 0.5], ["Pd", "2h", 0.5, 0.5, 0.3396], ["Pd", "4i", 0, 0.5, 0.1786], ["Sn", "1a", 0, 0, 0]], "relaxed_in": "r²SCAN", "starting_structure": "a calculated one from the Alexandria database"}, "ground_state": {"method": "r²SCAN", "program": "dft", "energy_above_hull_meV_per_atom": 55, "magnetic_order": "none"}, "notes_on_the_results": {"notes": ["By Löwdin's projections, Sn's valence shell holds 1.41 s and 2.81 p electrons, of which the p orbital along the axis of Vzz holds 1.02 electrons, and the two across it 0.90 each on average. These counts move charge from anions to cations, so they compare only between sites with like neighbours, and to about 0.03 electron. In our tests an imbalance of under 0.2 electron followed the gradient poorly. In a few test crystals an s electron was worth about +3.6 mm/s of shift, and a p electron −0.4."]}, "run_times": {"this_property": ["r²SCAN single point with electric field gradients (12 atoms, 1,014 k-points): 13 s on 16 vCPUs (AMD EPYC).", "r²SCAN single point with electric field gradients (12 atoms, 486 k-points): 27 s on 4 vCPUs (AMD EPYC).", "r²SCAN single point (12 atoms, 486 k-points): 33 s on 4 vCPUs (Intel Xeon).", "Together these used 7.5 vCPU-minutes."]}}